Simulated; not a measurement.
{"step": "Si–Si + NH₃ → Si–NH₂ + H–Si", "site": "one of the stack's own Si–Si bonds", "place": "1.2 Å into the Si from interface 1, Si(001) under nitrided SiO₂", "stack": "nitrided SiO₂ on Si(001)", "series": ["the reactions of one bond (at Si128–Si129, one of the stack's own Si–Si bonds) in a stack of nitrided SiO₂ on Si(001), by the reagent"], "model": "The clean cell has 262 atoms and is 12.2 × 12.2 Å in the plane. It repeats 18 Å of Si and 12 Å of amorphous SiO₂, with no vacuum. In the plane the Si has r²SCAN's lattice constant (a = 5.444 Å). The film is one small, fully bonded network of about 2.3 g/cm³, which stands in for the glass. It has six N atoms near interface 1 and three near interface 2, but its band edges and permittivity are taken as the pure oxide's. The channel's atoms with one, two and three bonds to O or N number 4, 4 and 2 at interface 1, and 4, 6 and 1 at interface 2. The cell is one of 48 networks that were annealed by switching bonds under a model of springs, with five H atoms on chosen sorts of site. The learned potential PET-MAD relaxed the lowest, and r²SCAN chose among eight for a low energy, a clean gap, a small field in the channel and a usual density. The cell was aged until 47 anneals and pushes with PET-MAD proposed nothing that r²SCAN put 0.01 eV lower. r²SCAN then relaxed its atoms and its period. A real interface has many local structures, and this is only one.", "method": "Plane-wave PAW DFT in our DFT code, with waves that fade out about a cutoff of 510 eV and end at 561, the one k-point (¼, ¼, ¼) and 0.01 eV of Gaussian smearing. A model of springs sketched routes for this step, with its possible partners and the sides from which they meet. A learned potential followed those, and proposed 3 routes. The meta-GGA r²SCAN took a single point at each one's top, and relaxed the ends of each, with all atoms free in a fixed lattice. It ran a climbing-image nudged elastic band of five inner images on 2 of them, and the one with about the lowest top is given, with a preference for the named bonds and for low ends. The screened hybrid HSE06 then relaxed that route's ends and band again. The values in the double range-separated hybrid HISS are single points on HSE06's structures. The values in r²SCAN+rVV10 and the GGA RPBE are single points on r²SCAN's structures. The periodic images of each stage's fitted dipole are removed by this study's own model of layered dielectrics. Every functional's start, top and end were solved with a search for lower electronic states. This is one step at one site of one model, and another mechanism can be lower. The energies have no vibrations, tunnelling or temperature.", "known_errors": "Against 10 measured activation energies of H₂'s reaction with dangling bonds and of the H's loss, with zero-point terms, HSE06 was 0.35 eV off on average (16% of their size). That missed our marks, but beat predicting no change between like cases. The others' mean misses were: HISS 0.36 eV (17%), r²SCAN 0.39 eV (18%). At the Si and Ge of a channel, its barriers counted from H₂ in the gas were on average 0.33 eV too low (21%), and its energies to free an H atom 0.48 eV too high (18%). Some of the measured barriers count from H₂ dissolved in the oxide, which could move that first error by 0.1 eV (6%) either way. Those are all in Si, SiGe, SiC or SiO₂, and no other material's, passivant's or step's energy was checked. In 162 cases drawn at random, a wider search from another seed found a top over 0.1 eV lower in r²SCAN for 11, by up to 1.05 eV (65% of its barrier). In 124 cases, VASP's r²SCAN barrier on the same structures differed by 0.01 eV on average (0.9%).", "conventions": "The reaction energy is the end's less the start's. Each is this route's own local minimum, with the reactants or the products side by side, and their lowest form can lie well under it. Atoms keep their numbers in the clean stack, but for added ones and the site's own H, which follow those, and z runs across the layers. Each near atom is given in one periodic image, so a bond may cross the cell's edge. An IAO charge is an atom's charge in our DFT code's intrinsic atomic orbitals.", "bonds_in_HSE06": {"broken": ["Si128–Si129", "N263–H266"], "formed": ["Si128–H266", "Si129–N263"]}, "barrier_eV": {"HSE06": 2.14, "HISS": 2.34, "r²SCAN": 2.09, "r²SCAN+rVV10": 2.08, "RPBE": 1.99}, "reverse_barrier_eV": {"HSE06": 1.42, "HISS": 1.62, "r²SCAN": 1.41, "r²SCAN+rVV10": 1.4, "RPBE": 1.26}, "reaction_energy_eV": {"HSE06": 0.71, "HISS": 0.72, "r²SCAN": 0.67, "r²SCAN+rVV10": 0.68, "RPBE": 0.74}, "eV over the neutral site alone and NH₃ in the gas": {"start": {"HSE06": 0.22, "HISS": 0.14, "r²SCAN": -0.05, "r²SCAN+rVV10": -0.31, "RPBE": 0.72}, "top": {"HSE06": 2.36, "HISS": 2.47, "r²SCAN": 2.04, "r²SCAN+rVV10": 1.77, "RPBE": 2.71}, "end": {"HSE06": 0.94, "HISS": 0.85, "r²SCAN": 0.62, "r²SCAN+rVV10": 0.36, "RPBE": 1.45}}, "agreement_of_the_functionals": {"spread_of_the_barrier": "0.35 eV, or 16% of HSE06's barrier", "all_give_the_reaction_energy_one_sign": true}, "paths": {"HSE06": {"distance_along_it_angstrom": [0.0, 1.04, 1.97, 2.94, 4.01, 4.97, 5.81], "uncorrected_energy_eV": [0.0, 0.01, 0.06, 0.44, 2.14, 0.97, 0.71], "lengths_angstrom": {"Si128–Si129": [2.49, 2.48, 2.49, 2.62, 3.08, 3.33, 3.36], "Si128–H266": [3.5, 3.23, 2.95, 2.39, 1.71, 1.51, 1.53], "Si129–N263": [3.14, 2.79, 2.23, 2.05, 1.86, 1.77, 1.76], "N263–H266": [1.01, 1.01, 1.01, 1.01, 1.36, 2.11, 2.27]}}, "r²SCAN": {"distance_along_it_angstrom": [0.0, 0.76, 2.02, 3.08, 3.98, 4.83, 5.74], "uncorrected_energy_eV": [0.0, 0.02, 0.12, 0.66, 2.09, 1.05, 0.67], "lengths_angstrom": {"Si128–Si129": [2.49, 2.49, 2.5, 2.72, 3.06, 3.32, 3.33], "Si128–H266": [3.51, 3.36, 2.89, 2.31, 1.71, 1.51, 1.54], "Si129–N263": [3.16, 2.99, 2.27, 2.04, 1.87, 1.78, 1.77], "N263–H266": [1.01, 1.01, 1.01, 1.01, 1.37, 2.04, 2.28]}}}, "hydrogen's_vibrations_in_r²SCAN": {"moving_atoms_with_all_others_held": ["H266"], "harmonic_modes_per_cm": {"start": [841, 1211, 3436], "top": ["1242i", 1100, 1283], "end": [672, 996, 1804]}, "zero_point_energy_to_add_eV": {"barrier": {"H": -0.192, "D": -0.136}, "reverse_barrier": {"H": -0.067, "D": -0.048}, "reaction_energy": {"H": -0.125, "D": -0.088}}}, "rates": {"about": "Estimates as (kT/h) exp(−barrier/kT), with any zero-point term above, and with no entropy or tunnelling. They are for atoms that already lie as at that end, so the supply of a reactant isn't in them. A barrier under 0.15 eV has none, nor has a path with no top between its ends, or an end that is held or that lies over a dip. The isotope ratio is from the harmonic partition functions of the modes above. An error of 0.1 eV is a factor of 18 at 125 °C, and of 6 at 400 °C.", "forward at 125 °C": {"log10_per_second": {"HSE06": -11.7, "HISS": -14.3, "r²SCAN": -11.1, "r²SCAN+rVV10": -11.0, "RPBE": -9.8}, "spread_in_decades": 4.5, "rate_over_that_with_D_for_every_moving_H": 5.4}, "forward at 400 °C": {"log10_per_second": {"HSE06": -1.4, "HISS": -2.9, "r²SCAN": -1.1, "r²SCAN+rVV10": -1.0, "RPBE": -0.3}, "spread_in_decades": 2.6, "rate_over_that_with_D_for_every_moving_H": 2.8}, "reverse at 125 °C": {"log10_per_second": {"HSE06": -4.2, "HISS": -6.7, "r²SCAN": -4.1, "r²SCAN+rVV10": -4.0, "RPBE": -2.2}, "spread_in_decades": 4.5, "rate_over_that_with_D_for_every_moving_H": 2.0}, "reverse at 400 °C": {"log10_per_second": {"HSE06": 3.0, "HISS": 1.5, "r²SCAN": 3.1, "r²SCAN+rVV10": 3.2, "RPBE": 4.2}, "spread_in_decades": 2.7, "rate_over_that_with_D_for_every_moving_H": 1.6}}, "electrons_in_HSE06": {"gap of Si, eV": 1.13, "start": {"iao_charges": {"N263": -0.84, "H264": 0.29, "H265": 0.29, "H266": 0.29, "Si128": 0.44, "Si129": 0.56}}, "top": {"iao_charges": {"N263": -0.83, "H264": 0.3, "H265": 0.3, "H266": 0.13, "Si128": 0.3, "Si129": 0.85}}, "end": {"iao_charges": {"N263": -0.94, "H264": 0.3, "H265": 0.29, "H266": -0.16, "Si128": 0.58, "Si129": 0.94}}}, "ends_in_HSE06": {"start": [{"atom": "N263", "bonds_angstrom": {"H265": 1.009, "H264": 1.009, "H266": 1.011}, "bond_angles_degrees": [104.1, 104.8, 105.1]}, {"atom": "H264", "bonds_angstrom": {"N263": 1.009}}, {"atom": "H265", "bonds_angstrom": {"N263": 1.009}}, {"atom": "H266", "bonds_angstrom": {"N263": 1.011}}, {"atom": "Si128", "bonds_angstrom": {"N142": 1.771, "Si117": 2.363, "Si112": 2.38, "Si129": 2.486}, "bond_angles_degrees": [102.8, 103.1, 103.7, 106.2, 116.9, 122.1]}, {"atom": "Si129", "bonds_angstrom": {"O240": 1.68, "Si119": 2.36, "Si118": 2.361, "Si128": 2.486}, "bond_angles_degrees": [103.9, 105.1, 106.1, 107.8, 110.9, 122.2]}], "end": [{"atom": "N263", "bonds_angstrom": {"H265": 1.009, "H264": 1.013, "Si129": 1.761}, "bond_angles_degrees": [107.7, 114.5, 122.7]}, {"atom": "H264", "bonds_angstrom": {"N263": 1.013}}, {"atom": "H265", "bonds_angstrom": {"N263": 1.009}}, {"atom": "H266", "bonds_angstrom": {"Si128": 1.527}}, {"atom": "Si128", "bonds_angstrom": {"H266": 1.527, "N142": 1.749, "Si117": 2.296, "Si112": 2.366}, "bond_angles_degrees": [87.9, 101.4, 101.5, 113.0, 117.2, 125.0]}, {"atom": "Si129", "bonds_angstrom": {"O240": 1.686, "N263": 1.761, "Si119": 2.343, "Si118": 2.467}, "bond_angles_degrees": [90.4, 95.5, 100.0, 103.2, 128.4, 146.1]}]}, "near_atoms_in_HSE06_angstrom": {"start": {"H266": [1.78, 0.1, 1.84], "N263": [0.86, 0.5, 1.77], "Si128": [-0.59, -1.25, -0.36], "H265": [0.39, 0.2, 2.61], "Si129": [-1.33, 1.12, -0.39], "H264": [1.0, 1.5, 1.9], "N142": [-0.76, -2.12, 1.17], "Si112": [1.47, -1.21, -1.56], "Si119": [0.34, 2.28, -1.59], "O252": [3.0, 1.16, 0.09], "O228": [-2.52, -0.18, 2.21], "O240": [-1.75, 1.95, 1.01], "Si123": [3.36, -0.37, -0.4], "Si157": [-2.26, -1.79, 2.01], "Si121": [2.37, 2.6, -0.41], "Si160": [0.46, -2.9, 2.14], "Si118": [-3.28, 1.08, -1.73], "O210": [0.6, -1.83, 3.36], "Si117": [-2.16, -2.32, -1.77], "O195": [1.86, -2.99, 1.33], "Si174": [-2.36, 1.42, 2.42], "H132": [0.07, -3.99, -0.15], "O212": [3.75, -1.29, 0.91], "Si108": [-2.74, -0.62, -3.22], "O235": [2.17, 3.54, 0.9], "N139": [-1.34, 2.03, 3.71], "O246": [1.16, 3.11, 3.24], "Si185": [-0.68, -1.82, 4.36], "O215": [-0.89, -0.38, 4.97], "Si184": [-0.37, 3.54, 3.64], "Si158": [2.3, 3.96, 2.45]}, "top, those over 0.1 Å from the start": {"H266": [0.0, 0.0, 0.0], "N263": [0.06, 0.89, 1.03], "Si128": [-0.55, -1.53, -0.51], "H265": [-0.15, 0.26, 1.79], "Si129": [-1.28, 1.44, -0.14], "H264": [0.71, 1.58, 1.38], "Si112": [1.52, -1.33, -1.61], "O228": [-2.5, -0.11, 2.08], "O240": [-2.16, 2.27, 1.03], "Si118": [-3.19, 1.04, -1.62], "O210": [0.57, -1.75, 3.26], "Si117": [-2.22, -2.41, -1.84], "Si174": [-2.5, 1.5, 2.43], "O246": [1.12, 3.05, 3.16]}, "end, those over 0.1 Å from the start": {"H266": [-1.25, -0.38, -0.57], "N263": [0.06, 0.83, 0.84], "Si128": [-0.57, -1.75, -0.54], "H265": [-0.06, -0.02, 1.37], "Si129": [-1.23, 1.52, -0.14], "H264": [0.54, 1.5, 1.43], "Si119": [0.36, 2.4, -1.63], "O228": [-2.5, -0.1, 2.04], "O240": [-2.11, 2.33, 1.05], "Si118": [-3.16, 1.06, -1.6], "O210": [0.58, -1.75, 3.27], "Si117": [-2.26, -2.53, -1.88], "Si174": [-2.46, 1.51, 2.41], "O246": [1.12, 3.06, 3.15]}}, "other_routes_in_r²SCAN": ["Its top lies 0.01 eV over the given one's."], "run_times": ["r²SCAN relaxation in our DFT code (262 atoms): 54 s on 16 vCPUs (AMD EPYC).", "r²SCAN single point with a search for lower states in our DFT code, 4 runs (262 to 266 atoms): 115 to 239 s each on 16 vCPUs (AMD EPYC, Intel Xeon).", "sketches of the reaction's routes from a model of springs: 4 s on 2 vCPUs (Intel Xeon).", "searches for saddles and their ends with a learned potential, and not DFT (266 atoms): 172 s on one shared H100.", "r²SCAN single point in our DFT code, 3 runs (266 atoms): 37 to 83 s each on 16 vCPUs (AMD EPYC, Intel Xeon).", "r²SCAN relaxation of a reaction's end in our DFT code, 6 runs (266 atoms): 73 to 357 s each on 16 vCPUs (AMD EPYC, AMD EPYC 9R45, Intel Xeon, Intel Xeon 6975P-C).", "r²SCAN elastic band in our DFT code, 2 runs (266 atoms): 778 to 2,136 s each on 16 vCPUs (AMD EPYC, Intel Xeon).", "HSE06 relaxation in our DFT code (262 atoms): 19 s on one H200.", "HSE06 single point with a search for lower states in our DFT code (262 atoms): 33 s on one H200.", "HSE06 relaxation of a reaction's end in our DFT code, 2 runs (266 atoms): 255 to 649 s each on 16 vCPUs (AMD EPYC, Intel Xeon).", "HSE06 elastic band in our DFT code (266 atoms): 4,262 s on 32 vCPUs (AMD EPYC 9755).", "HSE06 single point with a search for lower states in our DFT code, 3 runs (266 atoms): 34 to 39 s each on one H100.", "HISS single point with a search for lower states in our DFT code, 3 runs (266 atoms): 62 to 68 s each on one H100.", "HISS single point with a search for lower states in our DFT code (262 atoms): 62 s on one H200.", "RPBE single point with a search for lower states in our DFT code, 4 runs (262 to 266 atoms): 96 to 216 s each on 16 vCPUs (AMD EPYC, Intel Xeon).", "r²SCAN+rVV10 single point with a search for lower states in our DFT code, 4 runs (262 to 266 atoms): 92 to 260 s each on 16 vCPUs (AMD EPYC, Intel Xeon).", "r²SCAN displacements of hydrogen in our DFT code, 3 runs (266 atoms): 164 to 274 s each on 16 vCPUs (AMD EPYC, Intel Xeon)."]}